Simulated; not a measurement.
{"series": "Be on Pb's site in different crystals", "what_changes": "the host, in order of its band gap", "about": "These values are gathered from the members' own records, and the series may have further members that aren't given here. A pair of members is compared in the methods that have both. The methods disagree on it if two put it in opposite orders, each by more than any stated margin, and it's otherwise too close to tell if one is within that margin. Signs are counted likewise. A percentage is null where the mean size is within the margin. Agreement between methods doesn't show that they're right.", "quantities": [{"quantity": "formation energy from the elements at 0 K, with the Fermi level in mid-gap, in eV", "methods_and_checks": ["The guest comes from its element at 0 K, and any atom that it replaces returns to its own, so no compound limits their chemical potentials. The Fermi level is in the middle of HSE06's gap, and each method has its own lowest charge there. The elements have r²SCAN's structures and magnetic orders in each method, but for weak moments and moves worth under 0.05 eV, and any change that r²SCAN found in a larger supercell is added in each. Unless it's noted otherwise, the r²SCAN and rev-vdW-DF2 values are VASP's, shifted by our DFT code's difference from it on single points in r²SCAN. The HSE06 value comes from the same code and supercells as its levels, with no dispersion forces. The rev-vdW-DF2 value comes from single points in VASP on r²SCAN's structures and spins, at each charge within 0.5 eV of the lowest in r²SCAN. HSE06's and rev-vdW-DF2's formation energies haven't been checked against measurements."], "members": [{"member": "PbSe (Fm-3m)", "r²SCAN+rVV10": 0.67, "HSE06": 0.39, "rev-vdW-DF2": 0.67}, {"member": "PbS (Fm-3m)", "r²SCAN+rVV10": 0.14, "HSE06": -0.18, "rev-vdW-DF2": 0.14}, {"member": "PbTiO3 (P4mm)", "r²SCAN": -1.48, "HSE06": -1.88, "rev-vdW-DF2": -1.44}, {"member": "PbZrO3 (Pbam)", "note": "The host is probably unstable at 0 K.", "r²SCAN": -1.97, "HSE06": -2.33, "rev-vdW-DF2": -1.8}], "agreement": {"margin": 0.1, "all methods": {"on_each_member's_sign": {"agree": 3, "disagree": 1}, "on_each_pair's_order": {"agree": 6, "disagree": 0}}, "rev-vdW-DF2 against HSE06": {"on_each_member's_sign": {"agree": 3, "disagree": 1}, "on_each_pair's_order": {"agree": 6, "disagree": 0}, "mean_difference": 0.393, "mean_absolute_difference_as_percent_of_the_mean_size": 32.8, "mean_absolute_difference_in_changes_between_members_as_percent_of_their_mean_size": 8.8}, "r²SCAN+rVV10 against HSE06": {"on_each_member's_sign": {"agree": 1, "disagree": 1}, "on_each_pair's_order": {"agree": 1, "disagree": 0}, "mean_difference": 0.3, "mean_absolute_difference_as_percent_of_the_mean_size": 105.3, "mean_absolute_difference_in_changes_between_members_as_percent_of_their_mean_size": 7.0}, "r²SCAN against HSE06": {"on_each_member's_sign": {"agree": 2, "disagree": 0}, "on_each_pair's_order": {"agree": 1, "disagree": 0}, "mean_difference": 0.38, "mean_absolute_difference_as_percent_of_the_mean_size": 18.1, "mean_absolute_difference_in_changes_between_members_as_percent_of_their_mean_size": 8.9}}}]}